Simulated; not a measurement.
{"formula": "Ca2PuBr6", "space_group": "R-3", "property": "magnetic ground state among collinear orders", "method": {"name": "r²SCAN+rVV10", "program": "dft", "known_error": "On compounds of Ce, Yb and the actinides in our tests, it told rightly whether a magnet has a net moment or is an antiferromagnet in 29 of 41, and gave moments to 30 of 43 that have no magnetic order."}, "notes": ["The moments are spins alone, and a site's is that within a sphere whose radius is about 0.4 of its atom's shortest bond.", "The values with spin–orbit coupling rest on a further run, with no atom moved and the spins started along c. All the others leave it out. A small change in an actinide's spin doesn't show that the coupling matters little.", "A partly filled 5f shell has several states in r²SCAN, and a calculation can end in one that is up to 0.1 eV per atom above the lowest, with another gap and another ranking of the magnetic orders. In our tests, r²SCAN put plutonium's dihalides, Pu₂Cl₅ and Pu₂Br₅ 50 to 150 meV per atom below mixtures of the metal and the trihalide. That is doubtful, since a study of the phase diagram of Pu and PuCl₃ found no lower chloride (Los Alamos report LADC-5728).", "The moments on plutonium are the spins alone, without the orbital moment, which opposes the spin and is usually as large or larger. The real moments on plutonium, and their order, may be quite different, or they may vanish. With five 5f electrons plutonium's real moment is about 1 μB at most, and with six it is zero, so a larger spin here doesn't mean a larger real moment.", "r²SCAN puts the filled 5f levels of plutonium too high and the empty ones too low, so the real gap may be much wider than r²SCAN's, as it was by 1.5 to 2 eV in our tests of three dioxides.", "The ground state's two gaps alone don't show whether spin–orbit coupling has inverted the bands.", "With spin–orbit coupling a gap in r²SCAN+rVV10 is usually too narrow, unless the bands are inverted, so it needn't be nearer the real one than the gap without."], "caution": "Some of these results are doubtful; see the notes after them.", "values": {"magnetic_order": "ferromagnetic", "kind_of_order_is_decided_in_this_method": false, "net_moment_μB_per_formula_unit": 6.0, "magnetisation_T": 0.22, "site_moments_μB": {"Pu": 5.54}, "with_spin_orbit": {"sizes_of_spin_moments_μB": {"Pu": 5.38}, "net_spin_moment_μB_per_formula_unit": 5.87}, "without_it_on_the_same_k_points": {"sizes_of_spin_moments_μB": {"Pu": 5.54}, "net_spin_moment_μB_per_formula_unit": 6.0}, "list_of_orders_from_another_structure_or_filling": [{"order": "parallel spins", "energy_meV_per_magnetic_atom": 0}, {"order": "spins opposed in none of the Pu–Pu pairs at 7.10 Å, none at 7.12 Å and all at 8.30 Å", "energy_meV_per_magnetic_atom": 0.4}, {"order": "spins opposed in none of the Pu–Pu pairs at 7.10 Å, all at 7.12 Å and all at 8.30 Å", "energy_meV_per_magnetic_atom": 1.8}, {"order": "spins opposed in all of the Pu–Pu pairs at 7.10 Å, none at 7.12 Å and none at 8.30 Å", "energy_meV_per_magnetic_atom": 2.4}]}, "structure": {"cell": {"a": 7.125, "c": 21.692}, "sites": [["Ca", "6c", 0, 0, 0.1778], ["Pu", "3a", 0, 0, 0], ["Br", "18f", -0.0106, 0.3129, 0.9089]], "relaxed_in": "r²SCAN+rVV10", "starting_structure": "a calculated one from the Alexandria database"}, "ground_state": {"method": "r²SCAN+rVV10", "program": "dft", "energy_above_hull_meV_per_atom": 77}, "notes_on_the_results": {"notes": ["Opposed spins lay about as low or lower in the rougher runs, and that order may not have been relaxed in the structure by which parallel spins then gained, so the kind of order isn't decided.", "By their coarse meshes of k-points, the list's energies can be several meV off.", "The runs in the list of orders had another structure, spin state or filling of the orbitals than the ground state, so their energies don't measure the coupling of its spins.", "This is the lowest state found from 11 collinear starts. The list's distances and energies, per Pu, are from rougher runs with fewer k-points, on one structure close to the final one. With the two compared states relaxed and with the full k-points, the best other state (spins opposed in none of the pairs at 7.10 Å, all at 7.12 Å and none at 8.30 Å) lies 1.1 meV per Pu higher. The list leaves out further states, from +2.9 up.", "Parallel spins gain 192 meV per Pu on leaving the crystal's symmetry, under which the electrons share a degenerate level's orbitals equally. That comes from filling some of those orbitals rather than others, together with the distortion, and mostly from the filling if the atoms hardly move.", "Spin–orbit coupling, which the search of orders leaves out, splits an f shell's levels by itself, so the real crystal may gain nothing by distorting.", "A distortion to a lower symmetry strains the crystal by up to 0.5% and shifts atoms by up to 0.03 Å, which is averaged out in the structure that is given."]}}